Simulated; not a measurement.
{"formula": "Tl3CePu2S6", "space_group": "C2/m", "property": "effective masses", "method": {"name": "r²SCAN+rVV10 without spin–orbit coupling or phonons, as the bare bands' conductivity masses, averaged over each edge's carriers at 300 K", "program": "The DFT code and BoltzTraP2 26.3.1"}, "notes": ["A carrier's mass is the harmonic mean over directions.", "The distance to the next band is the least at one k-point, among the states within 0.1 eV of the edge.", "A density-of-states mass is that of one band with both spins which would hold as many carriers.", "The moments are held in their order, which a real crystal may have lost at 300 K. Another order, even of nearly the same energy, can halve or double a heavy mass.", "Values are capped at 50 mₑ. A heavier mass is only rough, and the interpolation's noise can make it far too light.", "In reality an actinide's 5f bands are much changed by spin–orbit coupling and by correlation, which are left out, so the figures for any edge that is made of them are only a rough guide.", "Coordinates of k are in the reciprocal axes of the conventional cell.", "The remaining notes are on the crystal's structure and ground state.", "r²SCAN leaves the 4f electron of trivalent Ce at the Fermi level, which can make an insulator a metal. A partly filled 4f shell has several states in r²SCAN, and a calculation can end in one that is up to 0.1 eV per atom above the lowest.", "A partly filled 5f shell has several states in r²SCAN, and a calculation can end in one that is up to 0.1 eV per atom above the lowest, with another gap and another ranking of the magnetic orders.", "r²SCAN puts the filled 5f levels of plutonium too high and the empty ones too low, so the real gap may be much wider than r²SCAN's.", "r²SCAN+rVV10 can choose the wrong magnetic order, or give one to a crystal that really has none."], "caution": "Some of these results are doubtful; see the notes after them.", "values": {"electron_mass_mₑ": 6.2, "electron_masses_by_direction_mₑ": {"along b": 4.1, "at 2° from a": 5.1, "at 2° from the normal to the ab plane": 23}, "electron_density_of_states_mass_mₑ": 4.7, "effective_density_of_conduction_states_at_300_K_per_cm3": 2.5e+20, "conduction_bottom_at": "zone-boundary point k = (0, 0, 0.5)", "distance_to_the_next_conduction_band_of_its_spin_eV": 0.0, "distance_to_the_conduction_bottom_of_the_other_spin_eV": 0.95, "hole_mass_mₑ": "over 50", "hole_masses_by_direction_mₑ": {"along b": "over 50", "at 8° from a": "over 50", "at 8° from the normal to the ab plane": "over 50"}, "hole_density_of_states_mass_mₑ": 16, "effective_density_of_valence_states_at_300_K_per_cm3": 1.6e+21, "valence_top_at": "zone-boundary point k = (0, 0, 0.5)", "distance_to_the_next_valence_band_of_its_spin_eV": 0.48, "distance_to_the_valence_top_of_the_other_spin_eV": 1.22}, "structure": {"cell": {"a": 7.14, "b": 12.47, "c": 7.749, "beta": 108.1}, "sites": [["Tl", "2a", 0, 0, 0], ["Tl", "4g", 0, 0.3337, 0], ["Ce", "2d", 0, 0.5, 0.5], ["Pu", "4h", 0, 0.1667, 0.5], ["S", "4i", 0.2283, 0, 0.7022], ["S", "8j", 0.2372, 0.331, 0.7038]], "relaxed_in": "r²SCAN+rVV10", "starting_structure": "a calculated one from the Alexandria database"}, "ground_state": {"method": "r²SCAN+rVV10", "program": "dft", "energy_above_hull_meV_per_atom": 0, "magnetic_order": "ferromagnetic", "kind_of_order_is_decided_in_this_method": false}, "notes_on_the_results": {"notes": ["Holes, whose edge lies at the zone-boundary point k = (0, 0, 0.5): 97 mₑ along b, 240 at 8° from a and 1300 at 8° from the normal to the ab plane, with a harmonic mean of 200. Their density-of-states mass, that of one band with both spins which would hold as many carriers as all their valleys do, is 16.2 mₑ. At the edge's own wavevector, the next band of its spin lies 0.48 eV lower. Among the states within 0.1 eV of the edge, that vertical distance is no smaller. The other spin's edge lies about 1.22 eV lower.", "The gap of these bands, 0.20 eV, is well under HSE06's, 2.33, so their edges may be other states than the real ones, or have other shapes.", "The conduction band may be cerium's 4f, which r²SCAN misplaces.", "The remaining notes are on the crystal's structure and ground state.", "The ground state's moments on plutonium are the spins alone, without the orbital moments that spin–orbit coupling brings. The real moments on plutonium, and their order, may be quite different, or they may vanish.", "The magnetic order is undecided, since the states that were compared may fill their orbitals differently."], "on_the_method": {"known_error": "We have no test on magnets or on bands as narrow as its electrons' and holes', whose masses depend strongly on the functional, and whose real carriers often hop as small polarons."}}, "run_times": {"this_property": ["r²SCAN+rVV10 single point with band energies, 5 runs (12 atoms, 162 k-points, spin-polarised): from 77 s (bands at 55 k-points) to 3.2 min (bands at 144 k-points) on 16 vCPUs, summing to 13 min.", "BoltzTraP2, band interpolation and Boltzmann transport (12 atoms, 6 bands, 458 irreducible k-points): 7 s on 4 vCPUs (AMD EPYC).", "Together these used 3.5 vCPU-hours."]}}